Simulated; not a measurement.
{"formula": "Ca2MnIr3", "space_group": "R-3m", "property": "surface energy and work function", "of": {"face": "(0 0 0 1)", "termination": "half a plane of Mn, with Ca at 0.54 Å beneath it as cut"}, "method": {"name": "r²SCAN on a slab", "program": "dft", "known_error": "In our r²SCAN tests on four faces of Fe and Ni, work functions were 0.25 to 1.0 eV too low, and Fe's mean surface energy matched measurement; other magnets' are untested."}, "notes": ["The slab was started in the crystal's magnetic order, and no other was tried at the face.", "The surface stress is rough: in our test on one face of a metal, it went from 0.8 to 1.9 N/m with the mesh and the thickness.", "The moments are sizes, for each element's outermost atoms, however deep those lie. Each is within a sphere whose radius is about 0.4 of its atom's shortest bond, so a change in that bond at the face changes the value by that alone.", "The cut leaves half of one plane on each side, and a face that ends in a whole plane can have very different values.", "The slab is bare and stoichiometric. A learned potential (PET-OMat) chose its cut and starting positions, from which r²SCAN relaxed it. A reconstruction may have been missed, and no other thickness was tried.", "The values leave out spin–orbit coupling.", "The remaining notes are on the crystal's structure and ground state.", "r²SCAN can give a metal moments that are too large, or that the real one lacks, and can choose the wrong order."], "caution": "The crystal's structure or ground state is in some doubt; see the notes after the results.", "values": {"surface_energy_J_per_m2": 1.34, "work_function_eV": 2.7, "tensile_surface_stress_averaged_over_directions_N_per_m": 3.1, "outer_atoms_move_out_from_slab_middle_A": {"Mn": -0.12}, "moment_within_spheres_of_topmost_atoms_μB": {"Mn": 3.9}, "their_moment_within_spheres_in_the_crystal_μB": {"Mn": 3.61}}, "structure": {"cell": {"a": 5.446, "c": 12.493}, "sites": [["Ca", "6c", 0, 0, 0.3769], ["Mn", "3a", 0, 0, 0], ["Ir", "9d", 0.5, 0, 0.5]], "relaxed_in": "r²SCAN", "starting_structure": "a calculated one from the Alexandria database", "slab": {"atoms": 36, "thickness_A": 12.5, "surface_cell": {"a": 5.46, "b": 9.41, "gamma": 90.0}}}, "ground_state": {"method": "r²SCAN", "program": "dft", "energy_above_hull_meV_per_atom": 0, "magnetic_order": "antiferromagnetic"}, "notes_on_the_results": {"notes": ["The cut breaks 23.4 Ca–Ir (3.06 Å), 11.7 Ca–Ca (3.32 to 3.33 Å), 11.7 Ca–Mn (3.18 to 3.19 Å) and 11.7 Mn–Ir (2.61 Å) bonds per nm², for the two new faces together.", "Another cut of this face gives 1.39 J/m², as the mean of its two sides.", "The remaining notes are on the crystal's structure and ground state.", "In its magnetic order, a distortion strains the crystal by up to 0.3%, which is averaged out in the structure that is given."]}, "run_times": {"this_property": ["The learned potential PET-OMat, first guess at the structure, which DFT may not use (12 atoms): 11 s on 4 vCPUs (AMD EPYC).", "The learned potential PET-OMat, screening and relaxations of candidate slabs, 3 runs (at most 96 atoms): from 58 s (1 face) to 3.5 min (12 faces) on 16 vCPUs (AMD EPYC), summing to 5.5 min.", "r²SCAN relaxation in a fixed cell, 6 runs (spin-polarised, cell with vacuum): from 91 s (24 atoms, 49 k-points, 5 steps) to 11 min (72 atoms, 20 k-points, 8 steps) on 16 vCPUs (AMD EPYC), summing to 33 min.", "r²SCAN single point, 11 runs (spin-polarised): from 49 s (12 atoms, 990 k-points) to 7.3 min (72 atoms, 35 k-points, cell with vacuum) on 16 vCPUs (AMD EPYC), summing to 26 min.", "Together these used 17 vCPU-hours.", "These runs were for 6 cuts of its faces together."]}}